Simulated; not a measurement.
{"formula": "BaGa2As2", "space_group": "P2_1/c", "property": "Bader charges", "method": {"name": "r²SCAN+rVV10, with Bader's analysis of the density", "program": "our DFT code", "known_error": "In our tests on over 100 crystals, our DFT code's and VASP's mean charges of an element differed by 0.01 e in the median, and by about 0.3 e at most, in perchlorates, where our DFT code's match a calculation with all the electrons."}, "notes": ["A Bader charge is not an oxidation state: in a salt it's usually smaller, and in an alloy it also counts how the atoms share the space.", "Our own script averages the atoms' charges, and gives any maximum of the density on a bond between two like atoms of a non-metal or metalloid to those atoms.", "The remaining notes are on the crystal's structure and ground state.", "The gap in r²SCAN+rVV10 is typically 20 to 30% too narrow, by our tests."], "caution": "The crystal's structure or ground state is in some doubt; see the notes after the results.", "values": {"mean_charges_e": {"Ba": 1.37, "Ga": 0.43, "As": -1.11}, "mean_basin_volumes_Å3": {"Ba": 27.7, "Ga": 18.1, "As": 31.7}}, "structure": {"cell": {"a": 7.475, "b": 9.888, "c": 7.627, "beta": 115.39}, "sites": [["Ba", "4e", 0.0867, 0.1009, 0.2808], ["Ga", "4e", 0.4378, 0.0137, 0.7593], ["Ga", "4e", 0.4446, 0.7101, 0.8691], ["As", "4e", 0.2351, 0.6805, 0.0488], ["As", "4e", 0.2881, 0.1106, 0.9695]], "relaxed_in": "r²SCAN+rVV10", "starting_structure": "a measured one from the Crystallography Open Database"}, "ground_state": {"method": "r²SCAN+rVV10", "program": "our DFT code", "energy_above_hull_meV_per_atom": 0, "magnetic_order": "none"}, "notes_on_the_results": {"notes": ["The remaining notes are on the crystal's structure and ground state.", "Learned potentials relaxed some other structures of this formula and put them higher, and DFT didn't calculate them, so one may still be lower."]}, "run_times": {"this_property": ["Our DFT code, r²SCAN+rVV10 single point with Bader charges (20 atoms, 90 k-points): 24 s on 16 vCPUs (AMD EPYC)."]}}